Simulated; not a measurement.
{"formula": "K2LiCoH6", "space_group": "P-3m1", "property": "band gap", "method": {"name": "HSE06, without phonons or spin–orbit coupling, but for the values that name the coupling", "program": "dft", "known_error": "In our tests on eight compounds of Cr, Fe, Co or Ni without moments, HSE06's gap was always wider than the measured one, by 0.5 to 2.3 eV, about as much as it lay above plain r²SCAN's."}, "notes": ["If this gap lies between the filled and the empty d levels of Co, HSE06 may overstate it, since in pyrite it sets such levels over 1 eV farther apart than GW does (Zhang and Jiang, 2021, Front. Chem. 9, 747972)."], "structure": {"cell": {"a": 5.583, "c": 4.694}, "sites": [["K", "2d", "1/3", "2/3", 0.276], ["Li", "1a", 0, 0, 0], ["Co", "1b", 0, 0, 0.5], ["H", "6i", 0.1315, 0.8685, 0.6913]], "relaxed_in": "r²SCAN", "starting_structure": "a calculated one, made by putting other elements into a structure from the Materials Project or the Crystallography Open Database and relaxing it with the learned potential PET-OMat"}, "values": {"band_gap_eV": 4.52, "gap_type": "indirect, but nearly direct", "valence_top_at": "M", "conduction_bottom_at": "L", "least_direct_gap_eV": 4.54, "least_direct_gap_at": "L", "band_gap_with_spin_orbit_eV": 4.48}, "ground_state": {"method": "r²SCAN", "program": "dft", "energy_above_hull_meV_per_atom": 0, "band_gap_eV": 2.56, "magnetic_order": "none"}, "notes_on_the_results": {"notes": ["The gap with spin–orbit coupling is HSE06's, less the 0.04 eV that the coupling takes from the gap in r²SCAN on this structure."]}, "run_times": {"this_property": ["HSE06 single point with band energies (10 atoms, 80 k-points, bands at 4 k-points): 10 s on 16 vCPUs (AMD EPYC).", "r²SCAN+SOC single point with band energies (10 atoms, 80 k-points, with a search for the band edges over many further k-points): 5 s on 16 vCPUs (AMD EPYC).", "Together these used 4.0 vCPU-minutes.", "Of these, the runs added for a study of the band edges with spin–orbit coupling (methods run: r²SCAN+SOC) used 80 vCPU-seconds.", "A calculation may also rest on runs that weren't added for it."]}}